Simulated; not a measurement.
{"formula": "BaSr4In2", "space_group": "R-3m", "property": "optical response and colour of a metal", "method": {"name": "r²SCAN", "program": "dft", "known_error": "In our tests on 21 metals, its reflectance near 633 nm missed the measured one by 4 percentage points in the median, but by 19 to 28 in copper, TiN and AuAl₂, and in an earlier test by 38 in VN."}, "notes": ["The spectrum is that of independent particles, without local fields or spin–orbit coupling. The free electrons' damping isn't calculated, but taken as 0.1 eV. The transitions between bands are smeared by 0.1 eV, and their lifetimes, which would smooth peaks and dips, are left out.", "A reflectance is a flat surface's at normal incidence, and the colour is that of its mirror reflection in daylight. They and ε are means over polarisations. The film is free-standing and has that mean ε, and the sunlight is AM1.5G. The sphere is far smaller than the wavelength, and a value for a range is a mean over photon energy. The dip is the lowest clear local minimum from 390 to 750 nm, and its place is only rough."], "caution": "Some of these results are doubtful; see the notes after them.", "values": {"unscreened_plasma_energy_of_free_electrons_eV": null, "polarisation_of_plasmon_and_onset": "none, as they are those of the mean ε", "lowest_plasmon_eV": null, "interband_onset_eV": null, "reflectance_percent": {"450 nm": 37, "550 nm": 50, "633 nm": 51, "650 nm": 51}, "permittivity_at_633_nm": {"ε1": -2.1, "ε2": 14}, "dip_in_reflectance": {"wavelength_nm": 440, "reflectance_percent": 37}, "interband_ε2": {"0.5 eV": 43, "0.75 eV": 25, "1 eV": 22, "1.25 eV": 21, "1.5 eV": 18, "2 eV": 14, "3 eV": 7.3, "5 eV": 2.6}, "plasmonic_quality_−ε1/ε2_at_633_nm": 0.14, "colour_CIELAB": {"L*": 76, "a*": -4, "b*": 12, "C*": 13}, "sunlight_absorbed_by_an_opaque_piece_percent": 51, "daylight_through_a_10_nm_film_percent": 38, "width_of_hyperbolic_range_eV": 0.0, "absorption_of_a_small_sphere_in_water_um2_per_um3": {"400 to 700 nm": 27, "700 to 1350 nm": 6.8}, "mean_interband_ε2_from_800_to_2500_nm": 24}, "structure": {"cell": {"a": 5.936, "c": 28.687}, "sites": [["Ba", "3a", 0, 0, 0], ["Sr", "6c", 0, 0, 0.1362], ["Sr", "6c", 0, 0, 0.3926], ["In", "6c", 0, 0, 0.2569]], "relaxed_in": "r²SCAN", "starting_structure": "a calculated one from the Alexandria database"}, "ground_state": {"method": "r²SCAN", "program": "dft", "energy_above_hull_meV_per_atom": 32, "magnetic_order": "none"}, "notes_on_the_results": {"notes": ["In this method it is a semimetal, whose few free carriers depend on how the Fermi level is smeared. Their plasma energy comes out about 0.9 eV (1.0 across c and 0.6 along c), which is too rough to count as a value, and the plasmon gets none either.", "Up to 8 eV, the mean ε₂ of the transitions between bands has a local peak of 43 at 0.5 eV. It is already over 1 at 0.3 eV, the lowest energy that is looked at, so no onset is given.", "At 633 nm, depending on the polarisation, it reflects 49% across c and 57% along c, a contrast of 9 points by the unrounded values.", "Between 0.5 and 5 eV, a small sphere of it in water absorbs with its most prominent peak at 4.92 eV, where its cross-section for each volume is 154 μm² per μm³ and ε is −2.1 + 2.5i for the polarisation that absorbs most. The sphere's plasmon needs ε₁ near −3.5 and a small ε₂.", "From 3.07 eV to 3.72 eV, ε₁ is negative for one polarisation and positive for another, and that is the widest of several such stretches. But to count as hyperbolic it has to be larger in size than ε₂ in both, and no such range is 0.05 eV wide. Within that stretch it comes nearest at 3.39 eV, where ε is −2.3 + 8.2i across c and 1.8 + 6.6i along c.", "The remaining notes are on the crystal's structure and ground state.", "The ground state's bands, in r²SCAN, touch or overlap only slightly, and that functional can close a real gap."]}, "run_times": {"this_property": ["r²SCAN single point with independent-particle optics (7 atoms, 242 k-points, 121-point k-mesh for the optics, 141 bands, k·p interpolation between the k-points): 71 s on 4 vCPUs (AMD EPYC)."]}}